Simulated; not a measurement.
{"formula": "La4InSn3", "space_group": "Pmm2", "property": "altermagnetism and spin splitting", "method": {"name": "r²SCAN", "program": "dft", "known_error": "Its classing of a given order agreed with a second analysis for all 137 antiferromagnets in our tests, so it is as sure as the calculated order and structure."}, "notes": ["The values leave out spin–orbit coupling."], "caution": "The crystal's structure or ground state is in some doubt; see the notes after the results.", "values": {"is_altermagnet": false, "largest_spin_moment_within_a_sphere_μB": 0.16}, "structure": {"cell": {"a": 4.488, "b": 4.795, "c": 12.076}, "sites": [["La", "1a", 0, 0, 0], ["La", "1b", 0, 0.5, 0.4996], ["La", "1c", 0.5, 0, 0.2773], ["La", "1d", 0.5, 0.5, 0.7774], ["In", "1a", 0, 0, 0.7181], ["Sn", "1b", 0, 0.5, 0.2236], ["Sn", "1c", 0.5, 0, 0.5591], ["Sn", "1d", 0.5, 0.5, 0.0549]], "relaxed_in": "r²SCAN", "starting_structure": "a calculated one from the Alexandria database"}, "ground_state": {"method": "r²SCAN", "program": "dft", "energy_above_hull_meV_per_atom": 16, "magnetic_order": "antiferromagnetic", "kind_of_order_is_decided_in_this_method": false}, "notes_on_the_results": {"notes": ["In the calculated order, spins are opposed in all of the La1–La3 pairs at 4.03 Å and in none of the La2–La4 pairs at 4.04 Å. An element's sites are numbered as they come in the structure. The real crystal's pattern can be another.", "It isn't an altermagnet, since a translation takes one spin's atoms to the other's, which makes the two spins' bands the same at every k-point. None of the orders that were searched is one.", "The remaining notes are on the crystal's structure and ground state.", "The magnetic order is undecided, since the lowest states are too close to rank with confidence. DFT often gives a metal weak moments that the real one lacks, so this one's may not be real."]}}